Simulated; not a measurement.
{"formula": "Cs2RbLuCl6", "space_group": "Fm-3m", "property": "orbital make-up of the electronic states", "method": {"name": "r²SCAN+rVV10, with Löwdin's projections of the states", "program": "our DFT code", "known_error": "In our tests on 61 crystals, our DFT code and VASP agreed within 0.05 eV on a centre and 1 point on a share nine times in ten, but another choice of orbitals often changes a share by 10 to 60% of itself, and typically moves a centre by 0.1 eV, or by 0.3 for an early metal's d and 0.7 for a metal's p."}, "notes": ["Our DFT code projects the states on free atoms' orbitals, made orthogonal by Löwdin's method, and our own script averages over energy, so counts and shares are approximate.", "A shell's centre is the mean energy of the middle 80% of its filled states, over all its element's atoms, and its marks are the means around their 10% and 90% points. Its count includes its share of the bonds, so a formally empty shell has one too.", "Energies are from the valence-band top, and states are counted down to −12 eV, or −17 for Cs 5p, Rb 4p, Lu 5d and Cl 3p. A shell may have gaps between its marks, so its centre is a mean and needn't be a level. Weight in a distant band can pull a mark far out, and the centre too.", "The shares of the highest filled and the lowest empty state are means over any states that are degenerate with them. Those within 0.3 eV can differ, since a flatter band nearby can outweigh that state.", "The empty d shell of Cs isn't projected on, so the other atoms' shares take in part of that weight.", "The d shell of Lu is wide enough to take in part of the neighbours' states, so its weight in the filled states can be too high.", "r²SCAN puts Lu's filled 4f levels too high, so their centre is too shallow.", "These states are calculated without spin–orbit coupling, which would split Cs 5p, Lu 4f and Rb 4p.", "The remaining notes are on the crystal's structure and ground state.", "The gap of a halide in r²SCAN+rVV10 is typically 25 to 35% too narrow, by our tests."], "caution": "Some of these results are doubtful; see the notes after them.", "structure": {"cell": {"a": 11.202}, "sites": [["Cs", "8c", 0.25, 0.25, 0.25], ["Rb", "4a", 0, 0, 0], ["Lu", "4b", 0.5, 0.5, 0.5], ["Cl", "24e", 0.2713, 0, 0]], "relaxed_in": "r²SCAN+rVV10", "starting_structure": "a calculated one from the Materials Project"}, "values": {"filled_shells": {"Cs 5p": {"electrons_per_atom": 6.0, "centre_eV": -6.18, "lower_mark_eV": -6.2, "upper_mark_eV": -6.1}, "Rb 4p": {"electrons_per_atom": 6.0, "centre_eV": -7.99, "lower_mark_eV": -8.0, "upper_mark_eV": -7.7}, "Lu 5d": {"electrons_per_atom": 1.8, "centre_eV": null, "lower_mark_eV": null, "upper_mark_eV": -1.3}, "Lu 4f": {"electrons_per_atom": 14.0, "centre_eV": -2.14, "lower_mark_eV": -2.2, "upper_mark_eV": -1.9}, "Cl 3p": {"electrons_per_atom": 5.6, "centre_eV": -0.87, "lower_mark_eV": -1.8, "upper_mark_eV": -0.2}}, "shares_within_0.3_eV_of_the_valence_band_top_percent": {"Cl 3p": 97, "Lu 4f": 2, "the rest": 1}, "shares_within_0.3_eV_of_the_conduction_band_bottom_percent": {"Lu 5d": 3, "Cl 3p": 2, "the rest": 96}, "shares_of_the_highest_filled_state_percent": {"Cl 3p": 100}, "shares_of_the_lowest_empty_state_percent": {"the rest": 100}}, "ground_state": {"method": "r²SCAN+rVV10", "program": "our DFT code", "energy_above_hull_meV_per_atom": 33, "magnetic_order": "none"}, "notes_on_the_results": {"notes": ["Part of Lu 5d lies far down, among the s bands, which pull its lower mark down to −13.1 eV, and can pull its centre too, which comes out at −3.50 eV, so neither is given as a value.", "The highest energy at which Cs 5p holds most of the states is −6.10 eV, and the next band begins 3.50 eV above that. The highest energy at which Rb 4p holds most of the states is −7.95 eV, and the next band begins 1.70 eV above that.", "The rest of the states lies in shells that aren't named, such as most elements' outer s, or in no orbital, as between the atoms. At the conduction-band bottom it is so large that the named shells are a poor description. Most metals' empty p shells aren't projected on, so their neighbours' counts and shares take in part of that weight."]}, "run_times": {"this_property": ["Our DFT code, r²SCAN+rVV10 single point with density of states (10 atoms, 4×4×4 k-mesh, 9×9×9 k-mesh for the density of states): 15 s on 16 vCPUs (Intel Xeon)."]}}